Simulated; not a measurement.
{"material": "amorphous SiO₂/largely crystalline HfO₂ with an oxide layer of 75% Be and 25% Ge", "family": "dipole layers between amorphous silica and largely crystalline hafnia", "design": {"dopant": "Be", "codopant": "Ge", "share": 25}, "added_cations_1e14_per_cm2": {"Be": 5.44, "Ge": 1.81}, "method": "Learned potentials made this structure. NEP89 quenched the two films, and PET-MAD relaxed them, and then, with every mass set to 25 u, melted the middle of the stack at 5000 K, held it at 3200 K for 4.5 ps, cooled it to 1400 K in 9 ps and then to 100 K, and relaxed it. r²SCAN at 500 eV (PAW, Γ point, dipole correction) then relaxed it for up to 12 steps, towards 0.12 eV/Å. Atoms tagged 0 stayed where the potentials put them, and those tagged 2 moved as one body. The undoped stacks' and crystalline oxides' values were calculated beforehand in the DFT code, with the same PAW files. A threshold shift is the vacuum step of a blank, which is the same stack with a layer of HfO₂, less this stack's.", "check_against_measurements": "This method missed its check: for six elements, differences between mean shifts were 0.32 V off, where 0.25 was allowed and predicting no change gives 0.44. That supports a large change's direction, and not its size. The other quantities are unchecked. No measured shift was compared for Be. No measured shift was compared for Ge.", "limits": "There is no silicon channel, gate metal or fixed charge, and the layer was put at the interface by hand. The potentials have no explicit long-range electrostatics. PET-MAD's energies favour large dipoles more than r²SCAN's do, so it probably exaggerates differences between layers. The slab's free faces can set its gap. The melt's height is fixed by an assumed volume for each oxide, which the added thickness mostly repeats.", "note": "This is one small glass. Its step scatters from glass to glass by 0.6 to 1.2 V, depending on the layer, so only the mean of many is a prediction. A state's shares are as the DFT code divides it among the atoms, and another division would give other shares.", "zero_of_the_shifts": "The blank only adds HfO₂ to HfO₂, which should shift nothing, yet its vacuum step lies 0.26 ± 0.05 V from that of the stack with no layer, for an unknown cause. So the zero of these shifts is unsure by about that much, and those from the blank were mostly more negative than the measured ones.", "threshold_shift_of_all_cells_V": {"mean": 0.095, "standard_error": 0.079, "cells": 124, "mean_from_the_stack_with_no_layer": 0.355}, "r2SCAN": {"vacuum_step_hafnia_less_silica_eV": -1.541, "slab_gap_eV": 4.385, "highest_filled_state_shares": {"O": 0.94, "Si": 0.0, "Hf": 0.03, "Ge": 0.0, "Be": 0.02}, "lowest_empty_state_shares": {"O": 0.4, "Si": 0.0, "Hf": 0.6, "Ge": 0.0, "Be": 0.0}, "threshold_shift_V": 0.37, "largest_force_left_eV_per_angstrom": 0.115, "dopants": {"Be": {"effective_coordination_number": 3.13, "oxygen_bond_angstrom": 1.576, "share_of_its_oxygens_on_Si": 0.0, "share_of_its_oxygens_on_Hf": 0.87}, "Ge": {"effective_coordination_number": 3.95, "oxygen_bond_angstrom": 1.754, "share_of_its_oxygens_on_Si": 0.38, "share_of_its_oxygens_on_Hf": 0.5}}, "Si_O_Si_bridges": 45, "oxygens_on_one_Si": 6, "O_O_bonds": 0}, "structure_from_the_learned_potentials": {"cell_angstrom": [10.5, 10.5, 28.0], "elements": "O O O O O Si Si O O O O O O O Si O O Si O O O Si Si Si Si O O Si O O O Si O Si O O O O O O O Si O O O Si O Si O O Si Si O O Si O Si O O Si Si O O O Si O Si O O Si O Si Hf Hf Hf Hf Hf O O O O Hf O O Hf O Hf Hf Hf O O O O Hf O Hf O O O O O O O O O O O O O O O Hf Hf O Hf O Hf O O O Hf O Hf O O O O Hf O Hf O Hf Hf Hf O O O O O O O O O Hf O Ge Ge Be O O Be O O O O Be Be O Be Be O O", "tags": "111011110011111000011110100010110000011011011000010000010010110001100001212121212122212122111222111222212211211212212212111122111111212212212211111111111111111111", "positions_angstrom": [[4.03, 7.961, 13.484], [2.713, 8.715, 11.049], [2.244, 4.73, 10.186], [6.349, 4.383, 5.894], [6.888, 8.952, 9.441], [3.4, 7.578, 12.021], [1.888, 5.015, 11.758], [4.635, 7.02, 11.149], [3.03, 7.819, 6.246], [0.044, 4.913, 8.625], [10.431, 0.283, 10.143], [8.243, 4.146, 12.023], [9.866, 2.107, 12.203], [5.954, 4.895, 11.57], [2.25, 0.935, 13.555], [4.617, 9.996, 6.415], [5.6, 1.878, 5.9], [1.66, 4.864, 8.681], [2.139, 3.711, 7.649], [3.086, 0.137, 14.689], [7.27, 7.438, 11.542], [6.822, 3.518, 11.526], [2.557, 9.28, 9.532], [7.954, 4.515, 6.158], [6.104, 6.404, 10.957], [3.749, 8.804, 8.595], [10.024, 2.492, 7.58], [2.183, 3.877, 6.028], [6.712, 2.924, 10.001], [4.959, 3.397, 7.974], [1.028, 0.246, 12.673], [9.656, 3.595, 11.544], [3.728, 3.622, 5.598], [8.817, 10.15, 6.295], [9.662, 0.844, 5.563], [1.021, 2.878, 5.432], [1.15, 9.013, 8.593], [6.582, 2.229, 12.504], [6.43, 6.371, 9.36], [2.187, 6.271, 8.086], [0.296, 4.653, 11.912], [3.058, 1.541, 10.837], [5.723, 0.973, 8.373], [9.332, 8.552, 10.087], [2.801, 0.354, 9.775], [6.803, 7.678, 8.445], [1.872, 5.429, 5.619], [10.202, 9.527, 9.077], [5.679, 7.827, 7.276], [3.401, 1.219, 12.405], [5.149, 3.364, 6.346], [10.038, 2.383, 5.952], [9.385, 9.998, 7.796], [8.171, 4.303, 7.774], [5.798, 0.552, 6.791], [4.254, 2.399, 10.238], [9.48, 3.697, 8.522], [8.848, 3.365, 5.412], [1.561, 2.185, 10.93], [4.233, 8.568, 7.081], [7.845, 8.77, 10.765], [9.414, 3.15, 10.008], [7.244, 10.468, 6.411], [8.555, 5.945, 5.642], [9.135, 7.288, 6.361], [2.756, 4.265, 12.887], [5.441, 2.394, 9.138], [8.223, 7.359, 7.72], [0.26, 7.228, 6.539], [1.817, 6.752, 6.574], [8.934, 8.699, 5.56], [0.412, 1.115, 11.419], [0.738, 1.238, 22.152], [4.601, 8.251, 18.248], [3.333, 2.988, 21.067], [7.732, 10.097, 17.222], [8.581, 6.488, 21.043], [7.454, 5.023, 16.886], [2.216, 4.736, 20.771], [0.39, 7.556, 16.588], [7.461, 4.738, 20.759], [2.006, 6.368, 17.076], [4.704, 2.992, 22.54], [7.146, 9.982, 22.577], [5.998, 1.236, 22.163], [8.748, 9.905, 18.903], [3.334, 6.489, 21.064], [2.097, 10.235, 16.821], [8.579, 9.987, 21.042], [1.89, 2.985, 22.588], [9.367, 3.412, 15.688], [3.624, 10.019, 18.976], [1.586, 1.723, 17.288], [5.998, 4.737, 22.16], [9.948, 2.987, 22.518], [0.742, 4.735, 22.154], [6.559, 1.317, 16.576], [1.542, 2.256, 14.293], [2.821, 8.281, 17.141], [4.743, 1.244, 20.581], [4.743, 8.238, 20.58], [7.147, 6.488, 22.574], [1.888, 6.488, 22.58], [6.016, 10.494, 13.932], [7.462, 8.237, 20.756], [9.99, 1.241, 20.562], [6.095, 9.878, 18.358], [0.865, 3.382, 18.814], [9.991, 8.242, 20.564], [8.743, 2.826, 18.863], [3.973, 0.772, 16.888], [6.0, 8.235, 22.158], [4.642, 4.702, 18.469], [7.146, 2.989, 22.576], [0.742, 8.239, 22.151], [8.556, 6.696, 18.871], [3.331, 9.991, 21.063], [4.702, 9.991, 22.535], [8.589, 0.802, 14.144], [1.887, 9.988, 22.584], [2.794, 4.161, 14.861], [4.368, 2.939, 14.957], [5.007, 1.184, 18.502], [5.861, 6.403, 18.325], [9.949, 6.489, 22.518], [4.702, 6.489, 22.54], [3.554, 2.82, 18.988], [7.797, 3.037, 17.16], [9.064, 6.1, 15.239], [10.017, 8.096, 18.405], [5.233, 8.369, 16.249], [10.145, 1.547, 15.047], [8.579, 2.988, 21.044], [10.465, 1.485, 18.53], [2.215, 1.24, 20.768], [9.99, 4.736, 20.566], [1.058, 5.018, 15.616], [2.217, 8.241, 20.77], [4.741, 4.742, 20.581], [0.701, 9.958, 18.31], [9.946, 9.993, 22.517], [7.462, 1.237, 20.765], [8.62, 8.421, 16.675], [4.897, 1.094, 15.147], [9.144, 1.191, 16.926], [4.856, 7.236, 14.931], [7.291, 0.658, 12.99], [0.465, 4.794, 19.292], [3.45, 6.458, 18.835], [3.564, 6.064, 15.412], [9.535, 7.402, 15.875], [5.98, 3.14, 18.256], [2.134, 6.568, 12.119], [0.611, 10.416, 15.516], [0.74, 6.207, 18.675], [7.359, 6.105, 18.072], [2.224, 3.07, 18.018], [7.802, 10.114, 11.672], [7.523, 5.857, 15.484], [10.005, 4.861, 15.474], [2.983, 4.366, 17.216], [6.333, 6.371, 14.684]]}, "structure_after_r2SCAN": {"cell_angstrom": [10.5, 10.5, 28.0], "elements": "O O O O O Si Si O O O O O O O Si O O Si O O O Si Si Si Si O O Si O O O Si O Si O O O O O O O Si O O O Si O Si O O Si Si O O Si O Si O O Si Si O O O Si O Si O O Si O Si Hf Hf Hf Hf Hf O O O O Hf O O Hf O Hf Hf Hf O O O O Hf O Hf O O O O O O O O O O O O O O O Hf Hf O Hf O Hf O O O Hf O Hf O O O O Hf O Hf O Hf Hf Hf O O O O O O O O O Hf O Ge Ge Be O O Be O O O O Be Be O Be Be O O", "tags": "111011110011111000011110100010110000011011011000010000010010110001100001212121212122212122111222111222212211211212212212111122111111212212212211111111111111111111", "positions_angstrom": [[3.816, 7.756, 13.452], [2.634, 8.677, 11.018], [2.235, 4.65, 10.155], [6.349, 4.383, 5.894], [6.889, 8.971, 9.39], [3.29, 7.492, 11.941], [1.793, 4.922, 11.692], [4.573, 7.031, 11.086], [3.03, 7.819, 6.246], [0.044, 4.913, 8.625], [10.309, 0.381, 9.98], [8.139, 4.103, 12.044], [9.77, 2.075, 12.175], [5.885, 4.924, 11.542], [1.991, 0.638, 13.364], [4.617, 9.996, 6.415], [5.6, 1.878, 5.9], [1.66, 4.864, 8.681], [2.139, 3.711, 7.649], [2.752, -0.312, 14.4], [7.21, 7.49, 11.522], [6.704, 3.525, 11.528], [2.538, 9.262, 9.512], [7.954, 4.515, 6.158], [6.056, 6.433, 10.945], [3.749, 8.804, 8.595], [10.024, 2.492, 7.58], [2.183, 3.877, 6.028], [6.65, 2.927, 10.008], [4.959, 3.397, 7.974], [0.807, 0.062, 12.408], [9.544, 3.569, 11.537], [3.728, 3.622, 5.598], [8.817, 10.15, 6.295], [9.662, 0.844, 5.563], [1.021, 2.878, 5.432], [1.15, 9.013, 8.593], [6.39, 2.236, 12.485], [6.427, 6.38, 9.361], [2.187, 6.271, 8.086], [0.195, 4.622, 11.857], [2.97, 1.511, 10.795], [5.723, 0.973, 8.373], [9.343, 8.554, 10.102], [2.734, 0.339, 9.724], [6.803, 7.678, 8.445], [1.872, 5.429, 5.619], [10.202, 9.527, 9.077], [5.679, 7.827, 7.276], [3.236, 1.068, 12.351], [5.149, 3.364, 6.346], [10.038, 2.383, 5.952], [9.385, 9.998, 7.796], [8.171, 4.303, 7.774], [5.798, 0.552, 6.791], [4.2, 2.351, 10.236], [9.48, 3.697, 8.522], [8.848, 3.365, 5.412], [1.476, 2.166, 10.885], [4.233, 8.568, 7.081], [7.83, 8.79, 10.716], [9.334, 3.149, 9.998], [7.244, 10.468, 6.411], [8.555, 5.945, 5.642], [9.135, 7.288, 6.361], [2.642, 4.083, 12.749], [5.398, 2.379, 9.139], [8.223, 7.359, 7.72], [0.26, 7.228, 6.539], [1.817, 6.752, 6.574], [8.934, 8.699, 5.56], [0.273, 1.126, 11.292], [0.142, 0.756, 21.785], [4.125, 7.822, 17.972], [2.736, 2.506, 20.7], [7.164, 9.592, 16.88], [7.985, 6.006, 20.677], [6.975, 4.566, 16.535], [1.62, 4.255, 20.405], [-0.044, 7.196, 16.261], [6.865, 4.257, 20.393], [1.526, 5.971, 16.754], [4.107, 2.51, 22.174], [6.549, 9.5, 22.21], [5.401, 0.755, 21.797], [8.209, 9.411, 18.544], [2.737, 6.008, 20.698], [1.659, 9.77, 16.534], [7.983, 9.506, 20.676], [1.294, 2.504, 22.222], [9.043, 3.05, 15.558], [3.051, 9.558, 18.608], [0.986, 1.292, 16.872], [5.402, 4.256, 21.794], [9.352, 2.506, 22.152], [0.146, 4.254, 21.787], [6.085, 0.848, 16.279], [1.335, 1.947, 14.15], [2.448, 7.845, 16.743], [4.146, 0.762, 20.215], [4.147, 7.756, 20.214], [6.55, 6.006, 22.208], [1.292, 6.006, 22.214], [5.728, 10.278, 13.563], [6.866, 7.756, 20.39], [9.394, 0.76, 20.196], [5.58, 9.481, 18.134], [0.31, 2.895, 18.494], [9.394, 7.76, 20.197], [8.18, 2.344, 18.526], [3.484, 0.381, 16.57], [5.403, 7.754, 21.792], [4.107, 4.243, 18.11], [6.55, 2.507, 22.21], [0.146, 7.757, 21.785], [8.003, 6.239, 18.507], [2.735, 9.509, 20.697], [4.106, 9.509, 22.169], [8.294, 0.679, 13.976], [1.291, 9.507, 22.218], [2.506, 3.774, 14.687], [4.107, 2.587, 14.818], [4.502, 0.771, 18.175], [5.335, 5.92, 17.997], [9.353, 6.007, 22.152], [4.106, 6.008, 22.174], [2.985, 2.345, 18.627], [7.325, 2.582, 16.801], [8.686, 5.673, 14.94], [9.473, 7.644, 18.048], [5.014, 8.032, 16.074], [9.906, 1.21, 14.916], [7.983, 2.507, 20.677], [9.921, 0.99, 18.208], [1.618, 0.758, 20.402], [9.394, 4.254, 20.199], [0.696, 4.691, 15.231], [1.621, 7.76, 20.404], [4.144, 4.261, 20.214], [0.2, 9.502, 17.976], [9.35, 9.512, 22.151], [6.865, 0.756, 20.399], [8.159, 7.983, 16.302], [4.513, 0.711, 14.846], [8.65, 0.695, 16.617], [4.58, 6.868, 14.791], [7.039, 0.601, 12.812], [-0.12, 4.315, 18.924], [2.905, 6.007, 18.498], [3.328, 5.667, 15.321], [9.124, 7.015, 15.501], [5.454, 2.71, 17.899], [2.038, 6.474, 12.012], [0.254, 9.967, 15.145], [0.186, 5.721, 18.296], [6.824, 5.627, 17.713], [1.653, 2.603, 17.673], [7.748, 10.196, 11.498], [7.168, 5.415, 15.177], [9.646, 4.476, 15.213], [2.424, 3.902, 16.904], [6.011, 6.006, 14.398]]}, "run_times": ["melt and quench of 2 cells with the learned potential PET-MAD, 64 runs (162 atoms): 2,275 to 5,627 s each on 4 vCPUs (AMD EPYC, Intel Xeon).", "r²SCAN relaxation, 128 runs (162 atoms): 109 to 960 s each on 16 vCPUs (AMD EPYC, Intel Xeon).", "HSE06 single point, 4 runs (162 atoms): 334 to 816 s each on 16 vCPUs (AMD EPYC, Intel Xeon)."]}